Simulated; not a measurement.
{"formula": "BaPd2Au10", "space_group": "Fmmm", "property": "relaxed structure and formation energy", "method": {"name": "r²SCAN", "program": "dft", "known_error": "On alloys and other crystals with few anions or none in our tests, it missed measured formation enthalpies by 0.05 eV per atom and volumes by 1.5% on average. Its competing phases and elements may have used any of our builds. Put on one zero, their energies agreed within 0.13 meV per atom in nine of ten, but about one magnetic run in fifty ended in another state."}, "notes": ["A learned potential took the relaxation's first steps, and DFT finished it. No distortion of lower symmetry was looked for, except any that an order of spins or orbitals brings, so the crystal may be unstable against one.", "The values with spin–orbit coupling rest on a further run, with no atom moved. All the others leave it out.", "The hull is built from a list of measured and predicted phases of these elements, in the same method. Most of those were relaxed by a learned potential and then loosely by DFT, which in a few left the potential's cell as it was.", "In our tests the cohesive energies of 22 transition metals missed by 0.4 eV per atom on average, and a compound carries its elements' errors in proportion.", "The states at the Fermi level are averaged over about 0.1 eV.", "A label such as Au1 counts that element's sites, in the structure's order.", "The formation energy is relative to bcc Ba, fcc Pd (ferromagnetic in r²SCAN, unlike the real metal; the moments lower that metal by about 10 meV per Pd atom) and fcc Au.", "Our list of phases has no other structure of this formula, so none was compared."], "values": {"formation_energy_eV_per_atom": -0.253, "energy_above_hull_meV_per_atom": 25, "cohesive_energy_eV_per_atom": 3.67, "band_gap_eV": 0.0, "states_at_fermi_level_per_eV_per_atom": 0.29, "unenhanced_sommerfeld_coefficient_mJ_per_K2_per_mol_of_atoms": 0.69, "density_g_per_cm3": 15.4, "volume_Å3_per_atom": 19.24, "magnetic_order": "none", "formation_energy_with_spin_orbit_eV_per_atom": -0.248, "band_gap_with_spin_orbit_eV": 0.0, "states_at_fermi_level_with_spin_orbit_per_eV_per_atom": 0.29, "dimensions_of_bonding": 3, "is_polar": false, "nearest_neighbours_Å": {"Pd–Au": 2.74, "Au–Au": 2.77, "Ba–Au": 3.27}, "neighbours": {"Ba": "16 Au (4 at 3.27, 8 at 3.53 and 4 at 3.58 Å) and 4 Pd at 3.64 Å", "Pd": "8 Au (4 at 2.74 and 4 at 2.84 Å), 2 Pd at 2.84 Å and 2 Ba at 3.64 Å [icosahedron]", "Au1": "10 Au (4 at 2.77, 2 at 2.84 and 4 at 2.95 Å) and 2 Ba at 3.58 Å [icosahedron]", "Au2": "2 Pd at 2.74 Å, 8 Au at 2.77 to 3.08 Å and 2 Ba at 3.53 Å [distorted icosahedron]", "Au3": "2 Pd at 2.84 Å, 11 Au at 2.84 to 3.51 Å and 1 Ba at 3.27 Å"}, "lowest_mixture_of_other_formulas": [{"formula": "Pd3Au8", "space_group": "C2/m", "share_of_atoms": 0.538, "formation_energy_eV_per_atom": -0.099, "structure_is_from": "Alexandria"}, {"formula": "BaAu5", "space_group": "P6/mmm", "share_of_atoms": 0.441, "formation_energy_eV_per_atom": -0.486, "structure_is_from": "the Materials Project"}, {"formula": "BaPd2Au3", "space_group": "P6/mmm", "share_of_atoms": 0.021, "formation_energy_eV_per_atom": -0.552, "structure_is_from": "Alexandria"}], "energy_above_that_mixture_meV_per_atom": 25}, "structure": {"cell": {"a": 5.682, "b": 13.159, "c": 13.384}, "sites": [["Ba", "4a", 0, 0, 0], ["Pd", "8d", 0.25, 0, 0.25], ["Au", "8e", 0.25, 0.25, 0], ["Au", "16m", 0, 0.1097, 0.3874], ["Au", "16m", 0, 0.1715, 0.1773]], "relaxed_in": "r²SCAN", "before_relaxation": {"source": "a calculated one from the Alexandria database", "space_group": "Fmmm", "cell": {"a": 5.671, "b": 13.207, "c": 13.767}, "sites": [["Ba", "4a", 0, 0, 0], ["Pd", "8d", 0.25, 0, 0.25], ["Au", "8e", 0.25, 0.25, 0], ["Au", "16m", 0, 0.1104, 0.386], ["Au", "16m", 0, 0.1719, 0.177]]}}, "notes_on_the_results": {"notes": ["The relaxed crystal is itself among the listed phases, one from Alexandria.", "No lower state came from starting with parallel or opposed spins."]}, "run_times": {"relaxation_and_ground_state": ["The learned potential PET-MAD, first guess at the structure, which DFT may not use (13 atoms): 11 s on 4 vCPUs (AMD EPYC).", "r²SCAN single point, 3 runs (13 atoms): from 15 s (160 k-points, light settings) to 19 s (192 k-points, light settings) on 4 vCPUs (AMD EPYC), summing to 51 s.", "r²SCAN single point, 9 runs: from 11 s (13 atoms, 160 k-points, spin-polarised, light settings) to 87 s (26 atoms, 96 k-points, spin-polarised, light settings) on 16 vCPUs, summing to 3.7 min.", "r²SCAN relaxation (13 atoms, 160 k-points, 6 steps): 14 s on 16 vCPUs (AMD EPYC).", "r²SCAN single point with band energies (13 atoms, 180 k-points, bands at 160 k-points): 21 s on 16 vCPUs (Intel Xeon).", "r²SCAN single point with density of states (13 atoms, 81 k-points, 648-point k-mesh for the density of states): 14 s on 16 vCPUs (AMD EPYC).", "r²SCAN+SOC single point with density of states (13 atoms, 81 k-points, 648-point k-mesh for the density of states): 52 s on 16 vCPUs (AMD EPYC).", "Together these used 91 vCPU-minutes."]}}